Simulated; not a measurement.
{"formula": "Ca2RuIrO6", "space_group": "C2/m", "property": "vacancy", "of": {"defect": "Ir vacancy", "charge": 0}, "method": {"name": "r²SCAN supercell, relaxed in a fixed cell", "program": "dft", "known_error": "In 25 pure metals the vacancy's energy was 0.3 eV from the measured one on average and up to 1.1 eV off, and five vacancies other than O's in compounds with a gap were 0.2 to 1.1 eV too low; no alloy or metallic compound was checked, and of magnetic compounds only two oxides, whose O vacancies were 0.3 and 0.9 eV too high."}, "notes": ["It is in an antiferromagnetic supercell of 120 atoms that repeats every 11.8 Å.", "In the compound the chemical potential of Ir is at most its element's, and wherever it is lower, the vacancy costs less by as much.", "This functional tends to spread holes that may really be localised, with a distortion and a deep level, and no starting structure was made to localise a single one.", "Only the neutral defect was calculated, though in a crystal with a gap a charged one may cost less.", "The values leave out spin–orbit coupling.", "The remaining notes are on the crystal's structure and ground state.", "The magnetic orders were compared without spin–orbit coupling, which is strong on Ru and Ir, and can change which is lowest.", "r²SCAN can choose the wrong magnetic order, or give one to a crystal that really has none."], "caution": "The crystal's structure or ground state is in some doubt; see the notes after the results.", "values": {"formation_energy_with_its_atom_put_in_its_element_eV": 2.42, "the_same_with_no_atom_moved_eV": 5.87, "element_as": "fcc Ir (space group Fm-3m)", "change_of_net_moment_muB": 3.0}, "structure": {"cell": {"a": 9.762, "b": 3.158, "c": 7.287, "beta": 90.13}, "sites": [["Ca", "4i", 0.249, 0, 0.7519], ["Ru", "2a", 0, 0, 0], ["Ir", "2c", 0, 0, 0.5], ["O", "4i", 0.0743, 0, 0.2486], ["O", "4i", 0.3736, 0, 0.4517], ["O", "4i", 0.3732, 0, 0.052]], "relaxed_in": "r²SCAN", "starting_structure": "a calculated one, made by putting other elements into a structure from the Materials Project or the Crystallography Open Database and relaxing it with the learned potential PET-OMat"}, "ground_state": {"method": "r²SCAN", "program": "dft", "energy_above_hull_meV_per_atom": 6, "magnetic_order": "antiferromagnetic"}, "notes_on_the_results": {"notes": ["Relaxing moves the nearest atoms: 6 O by 0.05 to 0.33 Å outwards.", "The crystal's gap in r²SCAN is 0.16 eV, and the vacancy leaves 2.0 holes in the valence band or near it.", "A learned potential (PET-OMat) gave DFT its first guess, and found no other low minimum by pushing the atoms around this vacancy. From the undistorted crystal, DFT reached the same energy. Nine further starting structures for DFT had a new bond or two between the vacancy's anions, or one anion moved into the empty site. Those gave no clearly lower form. Also relaxed: the same site from a starting structure with bonded anions, 2.79 eV higher (its largest move is O's 0.68 Å and its shortest new contact is O–O at 1.45 Å); the same site from a starting structure with bonded anions, 2.82 eV higher (its largest move is O's 0.67 Å and its shortest new contact is O–O at 1.45 Å); the same site from a starting structure with bonded anions, 5.61 eV higher (its largest move is O's 0.65 Å and its shortest new contact is O–O at 1.46 Å).", "The remaining notes are on the crystal's structure and ground state.", "In its magnetic order, a distortion strains the crystal by up to 0.5% and shifts atoms by up to 0.02 Å, which is averaged out in the structure that is given.", "Without a U, the gap in r²SCAN of a compound with moments on an open d shell can be several times too narrow."]}, "run_times": {"this_property": ["The learned potential PET-OMat, relaxations of a supercell with a vacancy (119 atoms, 1 defect position): 1.9 min on 16 vCPUs (AMD EPYC).", "r²SCAN relaxation in a fixed cell, 14 runs (8 k-points, spin-polarised): from 3.2 min (120 atoms, 5 steps) to 23 min (119 atoms, 17 steps) on 16 vCPUs (Intel Xeon), summing to 2.4 h.", "r²SCAN single point, 15 runs (spin-polarised): from 10 s (20 atoms, 48 k-points) to 5.8 min (119 atoms, 36 k-points) on 16 vCPUs, summing to 40 min.", "Together these used 49 vCPU-hours.", "Its runs, timed or not, include those on the perfect crystal, but not any shared ones behind its element's energy."]}}